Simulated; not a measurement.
{"formula": "TiVO4", "space_group": "I4_1md", "property": "effective masses", "method": {"name": "r²SCAN+U without spin–orbit coupling or phonons, as the bare bands' conductivity masses, averaged over each edge's carriers at 300 K", "program": "The DFT code and BoltzTraP2 26.3.1", "known_error": "We have no test on magnets, whose masses depend strongly on the functional and the U."}, "notes": ["A carrier's mass is the harmonic mean over directions.", "The distance to the next band is the least at one k-point, among the states within 0.1 eV of the edge.", "A density-of-states mass is that of one band with both spins which would hold as many carriers.", "The moments are held in their order, which a real crystal may have lost at 300 K. Another order, even of nearly the same energy, can halve or double a heavy mass.", "These masses can depend strongly on the U, and with the same U two codes differed by a quarter in one of our tests. Real carriers in such a crystal may hop as small polarons, which are left out.", "Coordinates of k are in the reciprocal axes of the conventional cell.", "The remaining notes are on the crystal's structure and ground state.", "r²SCAN+U can choose the wrong magnetic order, or give one to a crystal that really has none.", "A U can give moments to a compound with one d electron that really has none, as it does the metal SrVO₃, and VO₂, whose ions really pair."], "caution": "Some of these results are doubtful; see the notes after them.", "structure": {"cell": {"a": 6.401, "c": 5.936}, "sites": [["Ti", "4a", 0, 0, 0], ["V", "4a", 0, 0, 0.4961], ["O", "8b", 0, 0.1953, 0.2466], ["O", "8b", 0, 0.2046, 0.7482]], "relaxed_in": "r²SCAN+U (U = 1.4 eV on Ti and 1 eV on V)", "starting_structure": "a calculated one from the Alexandria database"}, "values": {"electron_mass_mₑ": 2.6, "electron_masses_by_direction_mₑ": {"in the ab plane": 2.0, "along c": 6.1}, "electron_density_of_states_mass_mₑ": 6.7, "effective_density_of_conduction_states_at_300_K_per_cm3": 4.4e+20, "conduction_bottom_at": "zone-boundary point k = (0.5, 0, 0.5)", "distance_to_the_next_conduction_band_of_its_spin_eV": 0.0, "distance_to_the_conduction_bottom_of_the_other_spin_eV": 0.7, "hole_mass_mₑ": 2.0, "hole_masses_by_direction_mₑ": {"in the ab plane": 2.5, "along c": 1.4}, "hole_density_of_states_mass_mₑ": 5.6, "effective_density_of_valence_states_at_300_K_per_cm3": 3.3e+20, "valence_top_at": "zone-boundary point k = (0.5, 0, 0.5)", "distance_to_the_next_valence_band_of_its_spin_eV": 0.0, "distance_to_the_valence_top_of_the_other_spin_eV": 0.7}, "ground_state": {"method": "r²SCAN+U", "program": "dft", "energy_above_hull_meV_per_atom": 21, "magnetic_order": "ferromagnetic", "kind_of_order_is_decided_in_this_method": false}, "notes_on_the_results": {"notes": ["The gap of these bands, 0.76 eV, is well under HSE06's, 2.23, but HSE06 can overstate the gaps of such compounds, so either may be the nearer.", "The remaining notes are on the crystal's structure and ground state.", "Another structure of this formula, one from Alexandria in space group C2/m, lies 16 meV per atom below the crystal.", "The magnetic order is undecided, since the lowest states are too close to rank with confidence.", "The gap depends on the order: in r²SCAN+U and on the same k-points, another state, with opposed spins and no net moment, has a gap that is 0.22 eV wider."]}, "run_times": {"this_property": ["r²SCAN+U single point with band energies, 6 runs (12 atoms, 384 k-points, spin-polarised): from 13 s (bands at 59 k-points) to 27 s (bands at 320 k-points) on 16 vCPUs (AMD EPYC), summing to 2.1 min.", "BoltzTraP2, band interpolation and Boltzmann transport (12 atoms, 5 bands, 776 irreducible k-points): 45 s on 4 vCPUs (AMD EPYC).", "Together these used 37 vCPU-minutes."]}}